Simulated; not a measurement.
{"formula": "La4GeSiSe2", "space_group": "Imma", "property": "plasma frequency and Fermi velocity", "method": {"name": "r²SCAN+rVV10", "program": "The DFT code and BoltzTraP2 26.3.1", "known_error": "In our tests on 28 metals, its plasma frequencies missed the measured ones by 13% in the median and were mostly too high, most of all in the magnets Fe and FeSn, at 1.7 and 2.6 times the measured."}, "notes": ["BoltzTraP2 interpolated the bands from 3736 irreducible k-points. The sums over the Fermi surface are at 300 K, without spin–orbit coupling. The plasma frequency is Drude's, unscreened. All electrons are taken to have one mean free path λ, which isn't calculated. Correlations that make electrons heavier are left out."], "caution": "Some of these results are doubtful; see the notes after them.", "values": {"plasma_frequency_eV": 0.81, "rms_fermi_velocity_1e5_m_per_s": 2.28, "resistivity_times_mean_free_path_1e-16_ohm_m2": 195}, "structure": {"cell": {"a": 8.75, "b": 8.76, "c": 12.385}, "sites": [["La", "8h", 0, 0.007, 0.2469], ["La", "8i", 0.2436, 0.25, 0.0037], ["Ge", "4a", 0, 0, 0], ["Si", "4c", 0.25, 0.25, 0.25], ["Se", "4b", 0, 0, 0.5], ["Se", "4d", 0.25, 0.25, 0.75]], "relaxed_in": "r²SCAN+rVV10", "starting_structure": "a calculated one from the Alexandria database"}, "ground_state": {"method": "r²SCAN+rVV10", "program": "dft", "energy_above_hull_meV_per_atom": 43, "magnetic_order": "none"}, "notes_on_the_results": {"notes": ["On their own k-mesh, these sums have 0.14 states per eV and atom at the Fermi level.", "The resistivity times λ is 192 × 10⁻¹⁶ Ω m² along b, 194 along c and 198 along a, with a harmonic mean of 195.", "In this method it has few carriers, whose number rests on a slight overlap of the bands, so these figures are only rough.", "The remaining notes are on the crystal's structure and ground state.", "The ground state's bands, in r²SCAN+rVV10, touch or overlap only slightly, and that functional can close a real gap."]}, "run_times": {"this_property": ["r²SCAN+rVV10 single point with band energies, 13 runs (16 atoms, 5×5×5 k-mesh): from 20 s (bands at 206 k-points) to 2.1 min (bands at 1,245 k-points) on 16 vCPUs, summing to 14 min.", "BoltzTraP2, band interpolation and Boltzmann transport, 5 runs (16 atoms, 9 bands): from 2 s (206 irreducible k-points) to 10 s (1,269 irreducible k-points) on 4 vCPUs (Intel Xeon), summing to 21 s.", "BoltzTraP2, band interpolation and Boltzmann transport (16 atoms, 9 bands, 3,736 irreducible k-points): 45 s on 32 vCPUs (Intel Xeon).", "Together these used 4.3 vCPU-hours."]}}